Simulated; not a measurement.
{"title": "CHF₃ breaking its C–F bond, on bare NiO(100)", "sort": "an etchant's dissociation", "process": "chemical etching, by neutral molecules or atoms in a vacuum, with no ions, light or solvent", "equation": "the surface + CHF₃(g) → CHF₂ (near the surface, with no covalent bond to it) + F (on 1 Ni)", "notation": "A star marks an atom that is bound to the rest of the solid, a dot a dangling bond, and (g) one molecule or atom in the gas.", "surface": "bare NiO(100).", "molecules": ["CHF₃, trifluoromethane"], "series": [{"series": "A molecule breaks one of its bonds on a bare surface (the surface: bare NiO(100))", "what_changes": "the etchant", "here": "CHF₃"}, {"series": "A molecule breaks one of its bonds on a bare surface (the etchant: CHF₃)", "what_changes": "the surface and its site", "here": "bare NiO(100)"}], "method": {"slab": "The slab was cut from the bulk crystal, with 3 planes, of which the lowest is held. Its (111) planes of Ni have opposed moments, and the lattice is cubic, at that state's relaxed volume. Its back is bare and relaxed. For this record DFT relaxed all but the 32 held atoms of the slab's 96 (Ni₄₈O₄₈), in a periodic cell of 11.74 by 11.74 Å at 90° (1.38 nm²) that is 22.5 Å high.", "dft": "Plane-wave PAW DFT, with a cutoff of 570 eV (around which the plane waves fade out), the Γ point alone, Gaussian smearing of 0.01 eV and a dipole correction. Each gas is one molecule in a box, at the same cutoff. Structures were converged on r²SCAN+rVV10's own forces, to 0.03 eV/Å unless a doubt says otherwise, by our optimiser, in which a learned potential only chooses the next point. Each energy is then a single point with a search for lower electronic states, magnetic ones included. The values in HSE06-D3(BJ), rev-vdW-DF2 and RPBE are such single points on r²SCAN+rVV10's structures, and not those methods' own minima or saddles. RPBE has no dispersion term, so can put a state that dispersion binds, as it does a large adsorbed molecule, far too high.", "search": "Paths were searched with the potential PET-MAD (PET-MAD-S 1.6, learned from r²SCAN without spin), with D3(BJ) added. From 1 choice of reacting atoms it relaxed 173 poses with the bonds half made, tried to climb from 7 of them to saddles, and drove the bonds from 16 other starts, and found 17 paths, repeats included. 4 of the lowest paths were then tried in DFT. The record gives one that runs downhill from the gas if there is one, and otherwise the lowest, preferring those without side reactions. Each saddle has a negative curvature in DFT, and was followed down on both sides. A lower path, or another reaction altogether, may exist. Any barrier between the gas and the path's start wasn't searched for in DFT. Beside those counts, a second search from 21 new starts, with another learned potential, offered DFT one further path. The lowest product was sought from poses of the whole gas, and then by 654 relaxations in another learned potential, with the fragments set down at random sites or as in like cases' products. DFT relaxed 4 of the forms that those searches gave. The times that are listed leave out those searches' runs on the potentials.", "zero_point_terms": "They are harmonic, from the vibrations of 15 atoms at and around the reacting bonds, with all the others held.", "warnings": "The optimiser's points go through the program's interface for dynamics, which can warn of a trajectory's energy whenever the search jumps to an unrelated structure. A real change of electronic state at a given structure shows against its single point, and is then listed as a doubt."}, "known_errors": ["This sort of step hasn't been checked against measurements. Where 17 saddles from the same search were set against experiments, mostly for small molecules on silicon and metals, r²SCAN+rVV10's energy from the gas was off by 0.38 eV on average (70% of their mean size), and too low in 16.", "In a random 44 steps with a whole barrier, a harder search from another seed moved that by a mean 0.04 eV (3%), and lowered no highest saddle by over 0.05 eV, but in two it found only a barrier 0.3 or 0.5 eV (5 or 48%) higher. Of eight with a partial or stray path, it lowered one by 1.05 eV (75% of those barriers' mean). Of 11 with no barrier, it gave a saddle in one. ", "Energies are electronic ones, extrapolated to no smearing, with no zero-point, thermal or entropy terms and no spin–orbit coupling. They hold for this slab and coverage, and the slab's size wasn't varied for this case.", "The usual search tries only some starts, at nearby pairs of sites, so for a dissociation it can miss a much easier route, such as an attack from another side or by a farther atom."], "doubts": ["No Hubbard U is applied to Ni.", "Some of these results are doubtful; see the notes after them."], "reacting_bonds": {"mechanism_searched": "One C–F bond parts. The halves were drawn towards open atoms of the surface, but are free to end anywhere, or to part further.", "site_and_mechanism": "with F drawn to Ni and C to O", "bonds_to_break": ["F99–C97"], "pairs_that_the_search_drew_together": ["Ni65–F99", "O81–C97"]}, "outcome": "One saddle was found on the path. The lowest product found with no other bond of the gas parted is CHF₂ (on 1 O) + F (on 1 Ni).", "values": [{"quantity": "barrier", "definition": "The energy of the saddle less that of the adsorbed complex. The path itself starts 0.07 eV above the latter, and no barrier between those two was calculated.", "eV": {"r²SCAN+rVV10": 2.44, "HSE06-D3(BJ)": 3.45, "rev-vdW-DF2": 1.97, "RPBE": 2.05}, "agreement": "The slab's 3 methods with dispersion span 1.48 eV, or 61% of r²SCAN+rVV10's value.", "zero_point_term_to_add_eV": {"r²SCAN+rVV10": -0.16}}, {"quantity": "saddle's energy from the gas", "definition": "The energy of the saddle less that of the reactants apart. It's negative where the saddle lies below the gas's level.", "eV": {"r²SCAN+rVV10": 2.0, "HSE06-D3(BJ)": 3.17, "rev-vdW-DF2": 1.74, "RPBE": 2.33}, "agreement": "The slab's 3 methods with dispersion agree on the sign, and span 1.43 eV, or 72% of r²SCAN+rVV10's value. RPBE, without dispersion, has the same sign as r²SCAN+rVV10.", "zero_point_term_to_add_eV": {"r²SCAN+rVV10": -0.14}}, {"quantity": "reverse barrier", "definition": "The energy of the saddle less that of the path's end.", "eV": {"r²SCAN+rVV10": 0.33, "HSE06-D3(BJ)": 0.08, "rev-vdW-DF2": 0.3, "RPBE": 0.17}, "agreement": "The slab's 3 methods with dispersion span 0.25 eV, or 76% of r²SCAN+rVV10's value.", "zero_point_term_to_add_eV": {"r²SCAN+rVV10": -0.03}}, {"quantity": "largest rise", "definition": "Each method's own largest rise from one state to a later one, between the reactants and the products, among the states that it calculated. In r²SCAN+rVV10 it's from the adsorbed complex to the saddle.", "eV": {"r²SCAN+rVV10": 2.44, "HSE06-D3(BJ)": 3.45, "rev-vdW-DF2": 1.97, "RPBE": 2.33}, "agreement": "The slab's 3 methods with dispersion span 1.48 eV, or 61% of r²SCAN+rVV10's value.", "zero_point_term_to_add_eV": {"r²SCAN+rVV10": -0.16}}, {"quantity": "adsorption energy", "definition": "The energy of the adsorbed complex less that of the reactants apart. It's negative where the gas binds, before it reacts. Only places near the reacting sites were searched.", "eV": {"r²SCAN+rVV10": -0.44, "HSE06-D3(BJ)": -0.28, "rev-vdW-DF2": -0.23, "RPBE": 0.29}, "agreement": "The slab's 3 methods with dispersion agree on the sign, and span 0.21 eV, or 48% of r²SCAN+rVV10's value. RPBE, without dispersion, has the opposite sign to r²SCAN+rVV10.", "zero_point_term_to_add_eV": {"r²SCAN+rVV10": 0.02}}, {"quantity": "reaction energy", "definition": "The energy of the path's end less that of the reactants apart. It's negative where the step releases energy. The product is the minimum in which this path ends, and may not be the lowest.", "eV": {"r²SCAN+rVV10": 1.67, "HSE06-D3(BJ)": 3.1, "rev-vdW-DF2": 1.44, "RPBE": 2.17}, "agreement": "The slab's 3 methods with dispersion agree on the sign, and span 1.66 eV, or 99% of r²SCAN+rVV10's value. RPBE, without dispersion, has the same sign as r²SCAN+rVV10.", "zero_point_term_to_add_eV": {"r²SCAN+rVV10": -0.1}}, {"quantity": "reaction energy to the lowest product found", "definition": "The energy of the same bond's splitting, to the lowest product of a separate search over sites and conformers, which a learned potential proposed and DFT relaxed. No path to that product was calculated. This case's series take this value. In it C97 is bonded to H98, O81, F101 and F100; F99 is bonded to Ni73.", "eV": {"r²SCAN+rVV10": -0.59, "HSE06-D3(BJ)": -0.34, "rev-vdW-DF2": -0.41, "RPBE": 0.37}, "agreement": "The slab's 3 methods with dispersion agree on the sign, and span 0.25 eV, or 42% of r²SCAN+rVV10's value. RPBE, without dispersion, has the opposite sign to r²SCAN+rVV10."}], "notes": ["HSE06-D3(BJ)'s values are less sure, since the program warned of the surface before the step, the saddle, the path's end and the adsorbed complex (dispersion reference change).", "D3's coefficients for Ni switch near these structures, by a step of about 0.06 eV for each such atom, so HSE06-D3(BJ)'s values, and any that build on them, are less sure."], "states": {"about": "All of these are r²SCAN+rVV10's, unless a key names another method. An atom's number is its place in the cell, and a bonded neighbour is any atom within about 1.3 times the sum of the covalent radii, which at a saddle can be a mere contact. Energies count from the surface before the step, with any arriving gas far away. An imaginary wavenumber is from DFT's curvature along a direction that the optimiser's model gave, so its size is a lower limit. Stiff vibrations are the harmonic ones above 1300 cm⁻¹, of the atoms around the reacting bonds alone. Atoms' moments are Hirshfeld's. A slab's gap and edges are those of the whole thin slab at its k-points, surface states and underside included, so they aren't the material's own. Where a molecule has no bound empty level, its LUMO is a state of its box. The dipole is the whole cell's, and is positive where its positive end is on top.", "in_order": [{"state": "the surface before the step", "is": "a minimum", "bonded_neighbours_Å": {"Ni65": "O49 2.04, O93 2.07, O96 2.07, O84 2.08, O81 2.08", "O81": "Ni33 2.06, Ni73 2.07, Ni74 2.07, Ni66 2.08, Ni65 2.08"}, "bader_charges_e": {"Ni65": 1.25, "O81": -1.25}, "moments_muB": {"cell": 0.0, "Ni1": 1.6, "Ni2": 1.6, "Ni3": 1.6, "Ni4": 1.6}, "gap_eV": {"r²SCAN+rVV10": 1.88, "HSE06-D3(BJ)": 3.6}, "band_edges_from_the_vacuum_eV": {"r²SCAN+rVV10": {"highest_filled": -4.78, "lowest_empty": -2.9}, "HSE06-D3(BJ)": {"highest_filled": -5.6, "lowest_empty": -2.0}}, "dipole_e_Å": 0.0}, {"state": "the arriving gas", "is": "a molecule of CHF₃", "lengths_Å": {"F99–C97": 1.34}, "stiff_vibrations_per_cm": [1378, 1383, 3103], "bonded_neighbours_Å": {"C97": "H98 1.09, F100 1.34, F99 1.34, F101 1.34", "F99": "C97 1.34"}, "bader_charges_e": {"C97": 1.93, "F99": -0.67}, "homo_lumo_gap_eV": {"r²SCAN+rVV10": 9.86, "HSE06-D3(BJ)": 10.66}}, {"state": "the adsorbed complex", "is": "a minimum off the path, the lowest that was found with the gas whole, which may lie at another site", "energy_eV": -0.44, "lengths_Å": {"F99–C97": 1.35, "F101–Ni73": 2.46, "F99–Ni65": 2.47}, "stiff_vibrations_per_cm": [1339, 1380, 3136], "bonded_neighbours_Å": {"Ni65": "O49 2.05, O96 2.07, O84 2.08, O93 2.08, O81 2.09", "Ni73": "O57 2.05, O92 2.07, O84 2.08, O89 2.09, O81 2.09", "C97": "H98 1.09, F100 1.33, F99 1.35, F101 1.35", "F99": "C97 1.35", "F101": "C97 1.35"}, "bader_charges_e": {"Ni65": 1.27, "Ni73": 1.27, "C97": 1.88, "F99": -0.68, "F101": -0.68, "sum over the atoms from the gas": -0.02}, "moments_muB": {"cell": 0.0, "Ni1": 1.6, "Ni2": 1.6, "Ni3": 1.6, "Ni4": 1.6}, "gap_eV": {"r²SCAN+rVV10": 1.89, "HSE06-D3(BJ)": 3.61}, "dipole_e_Å": 0.01}, {"state": "the path's start", "is": "a minimum", "energy_eV": -0.37, "lengths_Å": {"F99–C97": 1.35, "Ni65–F99": 2.5, "O81–C97": 4.3}}, {"state": "the saddle", "is": "a saddle", "energy_eV": 2.0, "lengths_Å": {"F99–C97": 2.31, "Ni65–F99": 1.89, "O81–C97": 4.78}, "imaginary_wavenumber_per_cm": 480, "stiff_vibrations_per_cm": [1353, 3249], "bonded_neighbours_Å": {"Ni65": "F99 1.89, O93 2.11, O96 2.12, O84 2.12, O81 2.13, O49 2.19", "O81": "Ni33 2.02, Ni74 2.03, Ni73 2.06, Ni66 2.07, Ni65 2.13", "C97": "H98 1.08, F100 1.30, F101 1.31", "F99": "Ni65 1.89"}, "bader_charges_e": {"Ni65": 1.35, "O81": -1.23, "C97": 1.37, "F99": -0.73, "sum over the atoms from the gas": -0.49}, "moments_muB": {"cell": -1.11, "Ni1": 1.61, "Ni65": -1.61, "Ni3": 1.6, "Ni2": 1.6}, "gap_eV": {"r²SCAN+rVV10": 0.0, "HSE06-D3(BJ)": 0.18}, "dipole_e_Å": 0.03}, {"state": "the path's end", "is": "a minimum", "energy_eV": 1.67, "lengths_Å": {"F99–C97": 2.78, "Ni65–F99": 1.86, "O81–C97": 4.77}, "stiff_vibrations_per_cm": [1320, 2941], "bonded_neighbours_Å": {"Ni65": "F99 1.86, O93 2.10, O96 2.13, O81 2.13, O84 2.14", "O81": "Ni33 2.01, Ni74 2.03, Ni73 2.05, Ni66 2.06, Ni65 2.13", "C97": "H98 1.10, F100 1.35, F101 1.35", "F99": "Ni65 1.86"}, "bader_charges_e": {"Ni65": 1.37, "O81": -1.22, "C97": 1.09, "F99": -0.75, "sum over the atoms from the gas": -0.77}, "moments_muB": {"cell": -2.0, "Ni65": -1.69, "Ni66": -1.61, "Ni68": -1.61, "Ni1": 1.6}, "gap_eV": {"r²SCAN+rVV10": 0.08, "HSE06-D3(BJ)": 0.45}, "dipole_e_Å": -0.45}]}, "structures": {"about": "Positions in Å of the reacting groups and the atoms that hold them, with the vacuum along +z. The minima and saddles are r²SCAN+rVV10's. The slab is periodic in its plane, so two bonded atoms may be printed a cell apart.", "the path's start": "Ni33 13.20 13.20 8.06; O49 11.74 11.73 8.06; Ni65 11.71 11.73 10.11; Ni66 11.71 14.67 10.10; Ni73 14.65 11.73 10.10; Ni74 14.65 14.67 10.10; O81 13.19 13.20 10.12; O84 13.19 10.26 10.12; O93 10.25 13.21 10.10; O96 10.25 10.26 10.11; C97 10.33 12.34 13.22; H98 10.36 12.07 14.27; F99 11.40 11.80 12.59; F100 10.37 13.66 13.06; F101 9.21 11.87 12.64", "the saddle": "Ni33 13.20 13.19 8.06; O49 11.72 11.73 8.07; Ni65 11.71 11.74 10.27; Ni66 11.72 14.65 10.10; Ni73 14.63 11.74 10.11; Ni74 14.65 14.67 10.10; O81 13.22 13.23 10.08; O84 13.21 10.24 10.08; O93 10.23 13.23 10.05; O96 10.23 10.24 10.06; C97 9.79 12.45 13.32; H98 10.58 11.95 13.84; F99 11.67 11.77 12.15; F100 9.87 13.70 12.99; F101 8.96 11.77 12.56", "the path's end": "Ni33 13.20 13.19 8.06; O49 11.71 11.74 8.06; Ni65 11.71 11.75 10.31; Ni66 11.73 14.66 10.09; Ni73 14.63 11.74 10.11; Ni74 14.66 14.67 10.10; O81 13.22 13.24 10.07; O84 13.22 10.24 10.06; O93 10.25 13.22 10.03; O96 10.23 10.24 10.07; C97 9.39 13.00 12.91; H98 10.47 12.80 12.81; F99 11.79 11.79 12.16; F100 8.94 14.19 12.47; F101 8.65 12.01 12.35"}, "notes_on_the_results": {"doubts": ["The program warned of the lowest product in HSE06-D3(BJ) (dispersion reference change).", "In the saddle the total moment doesn't fit the number of electrons, since levels are partly filled over the k-points. That is no true spin state of one reacting site.", "The program warned of the electronic state or energy of the path's end (unconfirmed state)."]}, "run_times": ["search for the step's paths with the learned potential PET-MAD and D3(BJ) (101 atoms): 2,859 s on 16 vCPUs (AMD EPYC).", "starts for a second search with the learned potential PET-MAD and D3(BJ) (101 atoms): 129 s on 8 vCPUs (Intel Xeon).", "searches for saddles and their ends with a learned potential, and not DFT (101 atoms): 81 s on one shared H100.", "single points on a second search's paths with the learned potential PET-MAD and D3(BJ) (101 atoms): 37 s on 4 vCPUs (Intel Xeon).", "r²SCAN+rVV10 relaxation, with the learned potential PET-MAD choosing the steps, 7 runs (96 to 101 atoms): 204 to 2,114 s each on 16 vCPUs (AMD EPYC, Intel Xeon, Intel Xeon 6975P-C).", "r²SCAN+rVV10 single point, with a search for lower electronic states, 10 runs (96 to 101 atoms): 357 to 4,592 s each on 16 vCPUs (AMD EPYC, AMD EPYC 9755, Intel Xeon, Intel Xeon 6975P-C, Intel Xeon Platinum 8488C).", "r²SCAN+rVV10 relaxation of a molecule in the DFT code, with the learned potential PET-MAD choosing the steps (5 atoms): 20 s on 8 vCPUs (AMD EPYC).", "r²SCAN+rVV10 single point of a molecule in the DFT code, with a search for lower electronic states (5 atoms): 22 s on 8 vCPUs (AMD EPYC).", "r²SCAN+rVV10 search for saddles and their ends in the DFT code, with the learned potential PET-MAD choosing the steps (101 atoms): 3,782 s on 16 vCPUs (AMD EPYC).", "rev-vdW-DF2 single point, with a search for lower electronic states, 2 runs (96 to 101 atoms): 256 to 572 s each on 16 vCPUs (AMD EPYC, Intel Xeon 6975P-C).", "RPBE single point, with a search for lower electronic states, 2 runs (96 to 101 atoms): 367 to 541 s each on 16 vCPUs (Intel Xeon, Intel Xeon 6975P-C).", "HSE06-D3(BJ) single point, with a search for lower electronic states, 2 runs (96 to 101 atoms): 20 to 24 s each on one H100.", "ωB97M-V single point, with a search for lower electronic states (101 atoms): 56 s on one H100.", "rev-vdW-DF2 single point of a molecule in the DFT code, with a search for lower electronic states (5 atoms): 11 s on 8 vCPUs (AMD EPYC).", "RPBE single point of a molecule in the DFT code, with a search for lower electronic states (5 atoms): 7 s on 8 vCPUs (AMD EPYC).", "HSE06-D3(BJ) single point of a molecule in the DFT code, with a search for lower electronic states (5 atoms): 18 s on 8 vCPUs (AMD EPYC).", "rev-vdW-DF2 single points on 3 structures in the DFT code, with a search for lower electronic states (101 atoms): 1,718 s on 16 vCPUs (Intel Xeon).", "RPBE single points on 3 structures in the DFT code, with a search for lower electronic states (101 atoms): 1,786 s on 16 vCPUs (Intel Xeon).", "HSE06-D3(BJ) single points on 3 structures in the DFT code, with a search for lower electronic states (101 atoms): 98 s on one H100.", "r²SCAN+rVV10 force constants by finite differences in the DFT code, 4 runs (96 to 101 atoms): 2,099 to 4,452 s each on 16 vCPUs (Intel Xeon, Intel Xeon 6975P-C).", "r²SCAN+rVV10 force constants by finite differences in the DFT code (5 atoms): 59 s on 8 vCPUs (AMD EPYC)."]}